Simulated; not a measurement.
{"film": "amorphous In–Ga–Zn oxide (In:Ga:Zn = 3:1:2)", "defect": "one H in an oxygen vacancy", "method": "Plane-wave PAW DFT in VASP 6.6.1, with the potentials In_d, Ga_d_GW, Zn, O and H, at 450 eV, in a periodic amorphous cell of about 72 metal atoms, made self-consistent at the one k-point (¼, ¼, ¼). Each run begins with a rough one in PBEsol, which in a charged cell gives a BRMIX warning, as it starts from neutral atoms. Every run is a single point at a structure that r²SCAN relaxed in our DFT code, in a cell that a learned potential had quenched. A defect's structure is a minimum from a search about one site. It needn't be the lowest there, nor its charge the stable one. The cell has one defect for about 100 O, and a uniform background cancels any charge. Its O are matched to the perfect film's by the least movement, which also names any vacant site, and a distance from the defect is from the nearest of that site and its H. r²SCAN and LAK are meta-GGAs, and HSE06 is a screened hybrid. A quadrupole coupling, as NMR sees it, is C_Q = eQV_zz/h, where V_zz is the largest principal value in size of the electric field gradient at the nucleus, with the atoms at rest and no spin. η is that tensor's asymmetry, from 0 to 1, and near 1 the sign of C_Q means little. Q is 2.85783 for ²H, −25.58 for ¹⁷O, 772 for ¹¹⁵In, 107 for ⁷¹Ga and 122 for ⁶⁷Zn, in mb (Pyykkö, Mol. Phys. 116, 1328, 2018), the last good to 8%. The cores are frozen, so their polarisation is left out. The atoms described are any H, any hydroxyl's O, the nearest metal to any H on metal and, where electrons are trapped, the nearby metal or pair of metals whose spheres gain most s electrons in r²SCAN. Beside an H, those must also match the metals that hold the electrons in our DFT code. If that leaves no O or no metal, the most changed one is added, which is that within 4 Å whose 1s level the defect moves most, up or down. In, Ga and Zn count as bonded to O within 2.65, 2.35 and 2.5 Å, and to H within 2.45, 2.2 and 2.25, and H to O within 1.3.", "film's_making": "The film is modelled by 7 cubic, periodic and stoichiometric cells of 168 atoms, with no surface and no hydrogen of their own. A learned potential cooled each from a melt, at 10 K/ps from 1,900 to 700 K, at no pressure. 1 more of this film's cells was dropped for beginning to crystallise. r²SCAN relaxed the cells to zero pressure, though a cube keeps a shear stress of about 1 GPa, and aged them: it put a vacancy (neutral, and +2) or a proton at each O, or a hydride beside each metal atom, relaxed, undid that and relaxed again, and kept any form that was over 0.04 eV lower with no O–O or metal–metal bond. A wider search can still find lower ones. A sputtered or ALD film isn't made so, and its structure may differ.", "known_errors": "Against PySCF's r²SCAN with all electrons in 11 small molecules, the gradients at In, Ga and Zn were on average 10 to 12% too small with the usual potentials, and 2 to 4% with semicore ones, which free the next s and p shells. With either they were about 4% too small at O, and 3% too large at H. In four cells of amorphous InGaZnO₄, semicore potentials raised In's by 10%, Ga's by 9% and Zn's by 4%. No value here is corrected for that. In five defects' cells with the usual potentials, a cutoff of 600 eV or four k-points moved an element's in r²SCAN by under 1% on average. No larger cell was tried, and no second code has repeated a film.", "lab_check": "Against seven measured couplings of Zn, Ga and O in crystalline oxides and hydroxides, r²SCAN's median miss was 20%, which misses our bar of 15%, LAK's 20% and HSE06's 18%. r²SCAN's were 20 to 26% too small at three Ga, 43% at the one Zn, and up to 17% too large at three O. With semicore potentials, which we tried afterwards, its median miss was 18%. We found none at In or H, or in a film.", "series": "Quadrupole couplings: single H atoms in oxygen vacancies in amorphous In–Ga–Zn oxide (In:Ga:Zn = 3:1:2)", "cell": {"name": "cell 4, site 103", "atoms_with_no_defect": "In36 Ga12 Zn24 O96", "side_Å": 12.93, "film's_density_g/cm³": 6.19}, "charge": "+1", "hydrogen_is": "H on metal", "metals_about_the_vacant_site_in_the_perfect_film": "In3Zn", "atoms_within_4_Å_of_the_defect_or_described_below,_by_their_numbers_in_this_cell,_xyz_in_Å": "the vacant site: 0.09 0.02 0.39; H 167: 0.00 0.00 0.00; Zn 70: 0.13 -1.91 -0.07; In 23: -0.91 1.47 -0.88; In 9: -1.81 -0.01 1.96; In 30: 2.45 -0.27 1.25; O 162: -1.52 -1.87 1.05; O 146: 1.99 -1.76 -0.13; O 85: -0.40 0.89 3.06; O 129: 0.24 2.92 0.20; O 164: -2.05 -0.19 -2.06; O 145: -2.56 1.33 0.54; O 125: 2.87 1.00 -0.68; O 89: 0.29 1.79 -2.54; O 119: 2.15 1.68 2.07; O 107: 1.55 -1.25 2.94; Zn 68: -0.68 -1.34 -2.94; O 126: -0.90 -2.86 -1.45; In 20: 0.43 2.76 2.67; In 19: 2.09 0.93 -2.79; In 5: 2.41 2.89 0.25; In 13: -2.79 -2.47 -0.60; Ga 44: 0.41 -0.42 4.17; O 134: 0.97 -0.72 -3.73", "nuclei": [{"nucleus": "²H of atom 167", "is": "an H on metal", "neighbours_(and_how_many_O_each_metal_has)": "Zn at 1.91 Å (3 O), In at 1.94 Å (5 O); nearest O at 2.63 and 2.66 Å", "C_Q_MHz": {"r²SCAN": 0.04, "LAK": 0.042, "HSE06": 0.042}, "η": {"r²SCAN": 0.12, "LAK": 0.12, "HSE06": 0.13}}, {"nucleus": "¹⁷O of atom 146", "is": "the most changed O within 4 Å", "neighbours_(and_how_many_O_each_metal_has)": "Zn at 1.87 Å (3 O), Ga at 1.87 Å (5 O), In at 2.08 Å (5 O)", "from_the_defect_Å": 2.66, "in_the_perfect_film": "Ga at 1.83 Å (5 O), Zn at 1.90 Å (4 O), In at 2.12 Å (6 O)", "moved_from_there_Å": 0.15, "in_the_perfect_film_in_r²SCAN": {"C_Q_MHz": 4.85, "η": 0.86}, "C_Q_MHz": {"r²SCAN": 5.61, "LAK": 5.2, "HSE06": 5.86}, "η": {"r²SCAN": 0.61, "LAK": 0.63, "HSE06": 0.61}}, {"nucleus": "⁶⁷Zn of atom 70", "is": "the nearest metal to an H on metal", "neighbours": "O at 1.87, 1.97 and 1.99 Å; H at 1.91 Å; nearest metal In at 3.02 Å", "from_the_defect_Å": 1.91, "in_the_perfect_film": "O at 1.90, 1.98, 2.02 and 2.06 Å; nearest metal In at 2.98 Å", "moved_from_there_Å": 0.04, "in_the_perfect_film_in_r²SCAN": {"C_Q_MHz": 33.8, "η": 0.5}, "C_Q_MHz": {"r²SCAN": 34.3, "LAK": 34.9, "HSE06": 35.0}, "η": {"r²SCAN": 0.94, "LAK": 0.93, "HSE06": 0.99}}], "other_atoms_within_4_Å": {"columns": "the atom (and its neighbours), its distance from the defect in Å, C_Q in MHz in the perfect film in r²SCAN, the same here in r²SCAN, LAK and HSE06, and η here in r²SCAN", "rows": ["In 23 (5 O and 1 H, was 6 O) 1.94 -150 -139 -138 -147 0.64", "In 9 (5 O, was 6 O) 2.47 -151 -162 -161 -170 0.69", "In 30 (5 O, was 6 O) 2.53 -162 -229 -227 -242 0.59", "O 162 (In2Zn2) 2.57 0.91 -1.53 -1.46 -1.63 0.62", "O 85 (In2Ga) 2.86 5.08 5.46 5.06 5.71 0.20", "O 129 (In4) 2.90 3.10 2.92 2.63 3.11 0.11", "O 164 (InGaZn) 2.91 -3.48 -3.30 -3.14 -3.42 0.52", "O 145 (In4) 2.93 -1.60 1.47 1.35 1.54 0.79", "O 125 (In4) 3.11 2.22 2.21 2.05 2.35 0.40", "O 89 (In3) 3.12 5.50 5.49 5.03 5.80 0.31", "O 119 (In4) 3.14 2.28 2.55 2.46 2.63 0.56", "O 107 (In2Ga) 3.21 5.52 5.31 4.90 5.62 0.41", "Zn 68 (4 O) 3.30 18.0 19.1 19.5 19.5 0.81", "O 126 (In2Zn2) 3.33 -2.65 -2.49 -2.44 -2.53 0.75", "In 20 (6 O) 3.58 205 184 183 191 0.44", "In 19 (5 O) 3.61 -388 -402 -399 -423 0.71", "In 5 (6 O) 3.69 129 114 113 120 0.80", "In 13 (5 O) 3.77 335 323 320 337 0.69", "Ga 44 (5 O) 3.82 -13.1 -13.6 -13.7 -14.2 0.19", "O 134 (InGaZn) 3.92 5.43 5.49 5.07 5.73 0.25"]}, "run_times": ["r²SCAN ground state, with core levels and field gradients, in VASP, 2 runs (168 atoms): 571 to 1,009 s each on 16 vCPUs (AMD EPYC, Intel Xeon).", "LAK ground state, with core levels and field gradients, in VASP (168 atoms): 1,390 s on 16 vCPUs (Intel Xeon).", "HSE06 ground state, with core levels and field gradients, in VASP (168 atoms): 3,855 s on 16 vCPUs (Intel Xeon)."]}